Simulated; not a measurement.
{"formula": "CaZn17Al", "space_group": "R3m", "property": "plasma frequency and Fermi velocity", "method": {"name": "r²SCAN", "program": "The DFT code and BoltzTraP2 26.3.1", "known_error": "In our tests on 28 metals, its plasma frequencies missed the measured ones by 13% in the median and were mostly too high, most of all in the magnets Fe and FeSn, at 1.7 and 2.6 times the measured."}, "notes": ["BoltzTraP2 interpolated the bands from 1572 irreducible k-points. The sums over the Fermi surface are at 300 K, without spin–orbit coupling. The plasma frequency is Drude's, unscreened. All electrons are taken to have one mean free path λ, which isn't calculated. Correlations that make electrons heavier are left out."], "values": {"plasma_frequency_eV": 4.94, "rms_fermi_velocity_1e5_m_per_s": 7.09, "resistivity_times_mean_free_path_1e-16_ohm_m2": 15.6, "lowest_plasma_frequency_eV": 4.92, "highest_plasma_frequency_eV": 4.95, "resistivity_times_mean_free_path_along_best_axis_1e-16_ohm_m2": 15.5, "resistivity_times_mean_free_path_along_worst_axis_1e-16_ohm_m2": 15.7}, "structure": {"cell": {"a": 8.768, "c": 13.33}, "sites": [["Ca", "3a", 0, 0, 0.0007], ["Zn", "3a", 0, 0, 0.2398], ["Zn", "3a", 0, 0, 0.4349], ["Zn", "9b", 0.1638, 0.8362, 0.1605], ["Zn", "9b", 0.1656, 0.8344, 0.8322], ["Zn", "9b", 0.1665, 0.8335, 0.5146], ["Zn", "18c", 0.016, 0.3253, 0.3349], ["Al", "3a", 0, 0, 0.751]], "relaxed_in": "r²SCAN", "starting_structure": "a calculated one from the Alexandria database"}, "ground_state": {"method": "r²SCAN", "program": "dft", "energy_above_hull_meV_per_atom": 83, "magnetic_order": "none"}, "notes_on_the_results": {"notes": ["The plasma frequency is 4.95 eV in the ab plane and 4.92 along c, with a root mean square of 4.94. On their own k-mesh, these sums have 0.29 states per eV and atom at the Fermi level.", "The resistivity times λ is 15.5 × 10⁻¹⁶ Ω m² in the ab plane and 15.7 along c, with a harmonic mean of 15.6."]}, "run_times": {"this_property": ["r²SCAN single point with band energies, 9 runs (19 atoms, 175 k-points): from 18 s (bands at 98 k-points) to 6.5 min (bands at 1,572 k-points) on 16 vCPUs, summing to 19 min.", "BoltzTraP2, band interpolation and Boltzmann transport, 5 runs (19 atoms): from 5 s (6 bands, 44 irreducible k-points) to 20 s (7 bands, 1,572 irreducible k-points) on 4 vCPUs (AMD EPYC), summing to 45 s.", "Together these used 5.1 vCPU-hours."]}}